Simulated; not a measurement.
{"formula": "LaMnInTe3", "space_group": "Pnma", "property": "relaxed structure and formation energy", "method": {"name": "r²SCAN+rVV10", "program": "dft"}, "notes": ["A learned potential took the relaxation's first steps, and DFT finished it. No distortion of lower symmetry was looked for, except any that an order of spins or orbitals brings, so the crystal may be unstable against one.", "The values with spin–orbit coupling rest on a further run, with no atom moved and the spins started along c. All the others leave it out.", "The hull is built from a list of measured and predicted phases of these elements, in the same method. Most of those were relaxed by a learned potential and then loosely by DFT, which in a few left the potential's cell as it was.", "In our tests the cohesive energies of 22 transition metals missed by 0.4 eV per atom on average, and a compound carries its elements' errors in proportion.", "A label such as Te1 counts that element's sites, in the structure's order.", "Our list of phases has no other structure of this formula, so none was compared.", "Its gap is called direct or indirect in the zone of the magnetic cell, which is twice as large as the crystal's primitive cell and folds its bands.", "Without a U, the gap in r²SCAN+rVV10 of a compound with moments on an open d shell can be several times too narrow.", "r²SCAN+rVV10 can choose the wrong magnetic order, or give one to a crystal that really has none."], "values": {"formation_energy_eV_per_atom": -0.996, "energy_above_hull_meV_per_atom": 79, "cohesive_energy_eV_per_atom": 3.97, "band_gap_eV": 1.26, "gap_is_direct": false, "least_direct_gap_eV": 1.36, "density_g_per_cm3": 5.98, "volume_Å3_per_atom": 31.99, "magnetic_order": "antiferromagnetic", "kind_of_order_is_decided_in_this_method": true, "net_moment_μB_per_formula_unit": 0.0, "formation_energy_with_spin_orbit_eV_per_atom": -0.988, "band_gap_with_spin_orbit_eV": 1.22, "dimensions_of_bonding": 3, "is_polar": false, "nearest_neighbours_Å": {"Mn–Te": 2.67, "La–Te": 3.23, "In–Te": 3.28}, "neighbours": {"La": "7 Te at 3.23 to 3.45 Å", "Mn": "4 Te (1 at 2.67, 1 at 2.69 and 2 at 2.74 Å) and 2 In at 3.52 Å [MnTe₄ tetrahedron, angles 104 to 122°]", "In": "7 Te at 3.28 to 3.68 Å and 2 Mn at 3.52 Å [1 more Te at 4.14 Å]", "Te1": "1 Mn at 2.67 Å, 3 La (2 at 3.23 and 1 at 3.31 Å) and 2 In at 3.68 Å", "Te2": "2 Mn at 2.74 Å (115° apart), 2 La at 3.35 and 3.45 Å and 2 In at 3.51 Å", "Te3": "1 Mn at 2.69 Å, 2 La at 3.27 Å and 3 In (1 at 3.28 and 2 at 3.43 Å)"}, "lowest_mixture_of_other_formulas": [{"formula": "LaInTe2", "space_group": "Amm2", "share_of_atoms": 0.667, "formation_energy_eV_per_atom": -1.328, "structure_is_from": "Alexandria"}, {"formula": "MnTe", "space_group": "P4/nmm", "share_of_atoms": 0.333, "formation_energy_eV_per_atom": -0.568, "structure_is_from": "our own calculations"}], "energy_above_that_mixture_meV_per_atom": 79}, "structure": {"cell": {"a": 12.809, "b": 4.604, "c": 13.02}, "sites": [["La", "4c", 0.0136, 0.25, 0.1821], ["Mn", "4c", 0.26, 0.25, 0.8051], ["In", "4c", 0.1749, 0.25, 0.4994], ["Te", "4c", 0.1074, 0.25, 0.9453], ["Te", "4c", 0.2745, 0.25, 0.1966], ["Te", "4c", 0.4632, 0.25, 0.8587]], "relaxed_in": "r²SCAN+rVV10", "before_relaxation": {"source": "a calculated one from the Open Quantum Materials Database", "space_group": "Pnma", "cell": {"a": 12.753, "b": 4.647, "c": 13.138}, "sites": [["La", "4c", 0.0158, 0.25, 0.1822], ["Mn", "4c", 0.2581, 0.25, 0.8033], ["In", "4c", 0.1783, 0.25, 0.4953], ["Te", "4c", 0.1065, 0.25, 0.9446], ["Te", "4c", 0.2771, 0.25, 0.196], ["Te", "4c", 0.462, 0.25, 0.8556]]}}, "notes_on_the_results": {"notes": ["Through its 7 Te, La shares edges with 4 La, 4 Mn and 6 In, and corners with 2 La, 1 Mn and 4 In. Through its 4 Te, Mn shares edges with 4 La and 3 In, and corners with 1 La, 2 Mn (Mn–Te–Mn 115°) and 3 In. Through its 7 Te, In shares faces with 2 In, edges with 6 La, 3 Mn and 2 In, and corners with 4 La and 3 Mn.", "The formation energy is relative to double hcp La, antiferromagnetic δ-Mn (lower in r²SCAN+rVV10 than its usual form), fcc In and trigonal Te.", "The MnTe in the mixture lies 12 meV per atom below its usual form, which is in space group P6_3/mmc (COD 1537607)."], "on_the_method": {"known_error": "On compounds with a large volume per atom in our tests, it missed measured formation enthalpies by 0.06 eV per atom and volumes by 1.7% on average. Its competing phases and elements may have used any of our builds. Put on one zero, their energies agreed within 0.13 meV per atom in nine of ten, but about one magnetic run in fifty ended in another state."}}, "run_times": {"relaxation_and_ground_state": ["The learned potential PET-OMat, first guess at the structure, which DFT may not use (24 atoms): 14 s on 4 vCPUs (AMD EPYC).", "r²SCAN+rVV10 single point (24 atoms, 12 k-points, spin-polarised): 40 s on 4 vCPUs (Intel Xeon).", "r²SCAN+rVV10 single point, 14 runs (spin-polarised): from 16 s (48 atoms, 16 k-points, light settings) to 61 s (48 atoms, 24 k-points, light settings) on 16 vCPUs, summing to 7.9 min.", "r²SCAN+rVV10 relaxation, 5 runs (spin-polarised): from 33 s (24 atoms, 48 k-points, 2 steps) to 3.5 min (24 atoms, 48 k-points, 4 steps) on 16 vCPUs, summing to 8.0 min.", "r²SCAN+rVV10 single point with band energies, 4 runs (48 atoms, spin-polarised): from 82 s (6 k-points, bands at 15 k-points) to 12 min (24 k-points, bands at 59 k-points) on 16 vCPUs (Intel Xeon), summing to 22 min.", "r²SCAN+rVV10+SOC single point with band energies (48 atoms, 6 k-points, bands at 15 k-points): 9.6 min on 16 vCPUs (Intel Xeon).", "Together these used 13 vCPU-hours."]}}